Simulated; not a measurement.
{"formula": "BaAl4O7", "space_group": "Pnma", "property": "core-level shift in X-ray photoemission", "of": {"line": "Al 2p", "reference": "aluminium, in space group 225"}, "method": {"name": "r²SCAN without spin–orbit coupling, with a core electron taken out of one atom in a supercell of 96 atoms, and the valence electrons relaxed (ΔSCF). Our own script subtracts the reference crystal's result", "program": "VASP 6.6.1, with our DFT code and pydefect 0.10.1 for a charged supercell's images", "known_error": "In our tests on 16 lines of oxides with a gap, 11 shifts were 0.4 to 1.5 eV above the measured ones, by 1.1 on average, and the others, which were Ti's and those of the narrow-gap Bi₂O₂Se, were up to 0.8 below them."}, "notes": ["The hole leaves the supercell charged. The screening part includes a correction of +0.66 eV for its periodic images, with the electrons' permittivity of 2.8 that our DFT code gives in r²SCAN.", "Where Al is bonded to oxygen or fluorine, as here, its line is less sure than usual. In our tests on oxides, a second code's shifts differed from VASP's by 0.3 to 0.5 eV.", "Counted from the valence band's top, as the known error's measurements of such crystals are too, a shift tells as much of that top as of the atom's charge. Counted from the Fermi level, as most spectra are, the line would lie higher by up to that top's real distance from the conduction band. The top is r²SCAN's, whose error differs between kinds of state, so a small shift between two crystals with unlike tops may be the functional's.", "The sites of Al are numbered as the structure lists them, and a value without a site is the mean over its atoms.", "A positive shift is a higher binding energy than the reference's. The initial-state part is from the level's depth in the ground state, and the screening part is positive where the hole is screened less well than in the reference. Satellites, vibrations and surfaces are left out.", "The level's depth is from the crystal's own cell, and the screening part from two runs of the supercell with the same settings, with the hole and without. There the hole's atom is a species of its own, and the others may have softer PAW files.", "The reference was calculated at its measured structure.", "The remaining notes are on the crystal's structure and ground state.", "The gap in r²SCAN is typically 20 to 30% too narrow, by our tests."], "caution": "The crystal's structure or ground state is in some doubt; see the notes after the results.", "structure": {"cell": {"a": 10.263, "b": 12.891, "c": 4.898}, "sites": [["Ba", "4c", 0.1663, 0.25, 0.2266], ["Al", "8d", 0.0922, 0.6319, 0.2937], ["Al", "8d", 0.1569, 0.0016, 0.7997], ["O", "4c", 0.3384, 0.25, 0.7082], ["O", "8d", 0.0693, 0.1162, 0.8025], ["O", "8d", 0.1097, 0.6134, 0.6454], ["O", "8d", 0.1899, 0.5312, 0.1453]], "relaxed_in": "r²SCAN", "starting_structure": "a calculated one from the Materials Project"}, "values": {"binding_energy_from_the_valence_band_top_eV": 71.26, "binding_energy_shift_eV": -1.44, "initial_state_part_eV": -4.14, "screening_part_eV": 2.7, "binding_energy_from_the_valence_band_top_by_site_eV": {"Al1": 71.06, "Al2": 71.47}, "binding_energy_shift_by_site_eV": {"Al1": -1.64, "Al2": -1.23}, "initial_state_part_by_site_eV": {"Al1": -4.35, "Al2": -3.94}, "screening_part_by_site_eV": {"Al1": 2.7, "Al2": 2.71}, "counted_from": "the valence band's top", "reference_counted_from": "the Fermi level"}, "ground_state": {"method": "r²SCAN", "program": "our DFT code", "energy_above_hull_meV_per_atom": 40, "magnetic_order": "none"}, "notes_on_the_results": {"notes": ["The remaining notes are on the crystal's structure and ground state.", "The crystal's relaxation began in space group Pmc2_1 with 48 atoms in the primitive cell, and ended within 0.03 Å of the higher symmetry of space group Pnma.", "Another structure of this formula, one built by analogy with a form of SrAl₄O₇, in space group C2/c, lies 23 meV per atom below the crystal."]}, "run_times": {"this_property": ["Our DFT code, r²SCAN DFPT permittivity and Born charges with their ground state (48 atoms, 16 k-points): 1.9 min on 16 vCPUs (AMD EPYC).", "pydefect, image-charge correction: 2 s on 4 vCPUs (Intel Xeon).", "Its runs, timed or not, include those on its reference."]}}